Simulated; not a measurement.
{"formula": "LaMg", "space_group": "Pm-3m", "property": "formation and cohesive energy", "units": {"formation energy": "eV per atom", "cohesive energy": "eV per atom"}, "notes": ["The measured volume is a single paper's, mostly at room temperature, and other papers' can differ from it by 1 or 2%.", "These energies are for 0 K, without zero-point motion, and without spin–orbit coupling unless their method names it.", "The starting structure is a measured one from the Crystallography Open Database, with 2 atoms in the primitive cell.", "A method without structure_from relaxed the crystal itself. Its time sums all of its runs on this crystal, with any search of magnetic orders. A method with structure_from starts from that ground state, whose runs its time leaves out, and so does one with relaxed_again_from, which then relaxes the crystal by its own method. Runs on elements and free atoms, which many crystals share, are mostly left out too. Machines differ, so like runs' times can differ severalfold. K-points are counted before symmetry."], "calculated": {"learned potentials": [{"method": "MACE-MPA-0 (a learned potential that was trained on PBE), at its own relaxed structure and not DFT's", "program": "UPET 0.3.1; MACE 0.3.16; ASE 3.30", "values": {"formation energy": -0.12}, "vCPU_hours": 0.98, "longest_run": "The learned potentials MACE-MPA-0, PET-MAD, PET-OMat and PET-OMATPES, relaxation in each (11 atoms): 70 s on 4 vCPUs (AMD EPYC)", "time_is_shared_with": ["PET-MAD", "PET-OMATPES", "PET-OMat"]}, {"method": "PET-MAD (a learned potential that was trained on r²SCAN), at its own relaxed structure and not DFT's", "program": "UPET 0.3.1; MACE 0.3.16; ASE 3.30", "values": {"formation energy": -0.128}, "vCPU_hours": 0.98, "longest_run": "The learned potentials MACE-MPA-0, PET-MAD, PET-OMat and PET-OMATPES, relaxation in each (11 atoms): 70 s on 4 vCPUs (AMD EPYC)", "time_is_shared_with": ["PET-OMATPES", "PET-OMat", "MACE-MPA-0"]}, {"method": "PET-OMat (a learned potential that was trained on PBE), at its own relaxed structure and not DFT's", "program": "UPET 0.3.1; MACE 0.3.16; ASE 3.30", "values": {"formation energy": -0.113}, "vCPU_hours": 0.98, "longest_run": "The learned potentials MACE-MPA-0, PET-MAD, PET-OMat and PET-OMATPES, relaxation in each (11 atoms): 70 s on 4 vCPUs (AMD EPYC)", "time_is_shared_with": ["PET-MAD", "PET-OMATPES", "MACE-MPA-0"]}, {"method": "PET-OMATPES (a learned potential that was trained on r²SCAN), at its own relaxed structure and not DFT's", "program": "UPET 0.3.1; MACE 0.3.16; ASE 3.30", "values": {"formation energy": -0.123}, "vCPU_hours": 0.98, "longest_run": "The learned potentials MACE-MPA-0, PET-MAD, PET-OMat and PET-OMATPES, relaxation in each (11 atoms): 70 s on 4 vCPUs (AMD EPYC)", "time_is_shared_with": ["PET-MAD", "PET-OMat", "MACE-MPA-0"]}], "the local density approximation": [{"method": "LDA", "program": "our DFT code", "notes": ["Its PAW files were made for PBE, and in tests two programs' LDA formation energies typically differed by 0.01 eV per atom, and by 0.02 in oxides."], "values": {"formation energy": -0.079}, "volume_above_measured_percent": -8.1, "vCPU_hours": 0.053, "longest_run": "Our DFT code, LDA relaxation (2 atoms, 1,458 k-points, 4 steps): 6 s on 4 vCPUs (Intel Xeon)"}], "GGAs": [{"method": "AM05", "program": "VASP 6.6.1", "values": {"formation energy": -0.098}, "volume_above_measured_percent": -3.6}, {"method": "BLYP", "program": "our DFT code", "values": {"formation energy": -0.127}, "volume_above_measured_percent": 4.0, "vCPU_hours": 0.059, "longest_run": "Our DFT code, BLYP single point (4 atoms, 432 k-points, spin-polarised, light settings): 7 s on 4 vCPUs (Intel Xeon)"}, {"method": "PBE", "program": "VASP 6.6.1", "values": {"formation energy": -0.116}, "volume_above_measured_percent": -0.3}, {"method": "PBE", "program": "our DFT code", "values": {"formation energy": -0.116}, "volume_above_measured_percent": -0.2, "vCPU_hours": 0.05, "longest_run": "Our DFT code, PBE relaxation (2 atoms, 1,458 k-points, 4 steps): 6 s on 4 vCPUs (Intel Xeon)"}, {"method": "PBEsol", "program": "our DFT code", "values": {"formation energy": -0.092}, "volume_above_measured_percent": -4.5, "vCPU_hours": 0.056, "longest_run": "Our DFT code, PBEsol relaxation (2 atoms, 1,458 k-points, 4 steps): 6 s on 4 vCPUs (Intel Xeon)"}, {"method": "PBEsol", "program": "VASP 6.6.1", "values": {"formation energy": -0.092}, "volume_above_measured_percent": -4.5}, {"method": "revPBE", "program": "our DFT code", "values": {"formation energy": -0.121}, "volume_above_measured_percent": 2.6, "vCPU_hours": 0.053, "longest_run": "Our DFT code, revPBE relaxation (2 atoms, 1,458 k-points, 4 steps): 6 s on 4 vCPUs (Intel Xeon)"}, {"method": "RPBE", "program": "our DFT code", "values": {"formation energy": -0.123}, "volume_above_measured_percent": 3.5, "vCPU_hours": 0.049, "longest_run": "Our DFT code, RPBE relaxation (2 atoms, 1,458 k-points, 4 steps): 6 s on 4 vCPUs (Intel Xeon)"}], "GGAs with dispersion forces": [{"method": "BEEF-vdW", "program": "VASP 6.6.1", "values": {"formation energy": -0.116}, "volume_above_measured_percent": 0.8}, {"method": "optB86b-vdW", "program": "VASP 6.6.1", "values": {"formation energy": -0.096}, "volume_above_measured_percent": -2.9}, {"method": "optB88-vdW", "program": "VASP 6.6.1", "values": {"formation energy": -0.104}, "volume_above_measured_percent": -1.8}, {"method": "PBE+D3", "program": "our DFT code", "values": {"formation energy": -0.101}, "volume_above_measured_percent": -5.2, "vCPU_hours": 0.057, "longest_run": "Our DFT code, PBE+D3 relaxation (2 atoms, 1,458 k-points, 5 steps): 6 s on 4 vCPUs (Intel Xeon)"}, {"method": "rev-vdW-DF2", "program": "VASP 6.6.1", "values": {"formation energy": -0.101}, "volume_above_measured_percent": -2.6}, {"method": "revPBE+D3", "program": "our DFT code", "values": {"formation energy": -0.088}, "volume_above_measured_percent": -6.4, "vCPU_hours": 0.06, "longest_run": "Our DFT code, revPBE+D3 single point (4 atoms, 512 k-points, spin-polarised, light settings): 6 s on 4 vCPUs (Intel Xeon)"}, {"method": "rVV10", "program": "VASP 6.6.1", "values": {"formation energy": -0.117}, "volume_above_measured_percent": -0.5}, {"method": "vdW-DF-cx", "program": "VASP 6.6.1", "values": {"formation energy": -0.083}, "volume_above_measured_percent": -3.6}, {"method": "vdW-DF2", "program": "VASP 6.6.1", "values": {"formation energy": -0.135}, "volume_above_measured_percent": 4.4}, {"method": "vdW-DF3-opt2", "program": "VASP 6.6.1", "values": {"formation energy": -0.099}, "volume_above_measured_percent": -3.1}, {"method": "BEEF-vdW, with its ensemble's spread", "program": "VASP 6.6.1", "relaxed_again_from": "r²SCAN", "uncertainty_of_the_calculation": {"formation energy": 0.04}, "values": {"formation energy": -0.116}}], "meta-GGAs": [{"method": "LAK", "program": "VASP 6.6.1", "values": {"formation energy": -0.132}, "volume_above_measured_percent": 5.4, "notes_on_the_results": {"notes": ["Its formation energy is from double hcp La (space group P6_3/mmc, antiferromagnetic in LAK, unlike the real metal) and hcp Mg (space group P6_3/mmc)."]}}, {"method": "MS2", "program": "VASP 6.6.1", "values": {"formation energy": -0.129}, "volume_above_measured_percent": -2.6}, {"method": "revTPSS", "program": "VASP 6.6.1", "notes": ["In our tests this functional took one or more elements, which it isn't run on, to energies that seem too low by over 0.1 eV per atom. A compound could do the same."], "values": {"formation energy": -0.113}, "volume_above_measured_percent": -2.6}, {"method": "r²SCAN", "program": "our DFT code", "values": {"formation energy": -0.125, "cohesive energy": 2.95}, "volume_above_measured_percent": 0.7, "vCPU_hours": 0.073, "longest_run": "Our DFT code, r²SCAN single point (4 atoms, 432 k-points, spin-polarised, light settings): 11 s on 4 vCPUs (AMD EPYC)"}, {"method": "r²SCAN", "program": "VASP 6.6.1", "values": {"formation energy": -0.126, "cohesive energy": 2.95}, "volume_above_measured_percent": 0.6}, {"method": "r²SCAN", "program": "ABINIT 10.8.3", "values": {"formation energy": -0.124}, "volume_above_measured_percent": 0.9}, {"method": "r²SCAN+D3", "program": "our DFT code", "values": {"formation energy": -0.116}, "volume_above_measured_percent": -1.7, "vCPU_hours": 0.072, "longest_run": "Our DFT code, r²SCAN+D3 single point (4 atoms, 432 k-points, spin-polarised, light settings): 8 s on 4 vCPUs (AMD EPYC)"}, {"method": "r²SCAN+D4", "program": "our DFT code", "values": {"formation energy": -0.137}, "volume_above_measured_percent": -0.3, "vCPU_hours": 0.06, "longest_run": "Our DFT code, r²SCAN+D4 single point (4 atoms, 432 k-points, spin-polarised, light settings): 7 s on 4 vCPUs (Intel Xeon)"}, {"method": "r²SCAN+rVV10", "program": "our DFT code", "values": {"formation energy": -0.115, "cohesive energy": 3.14}, "volume_above_measured_percent": -0.6, "vCPU_hours": 0.059, "longest_run": "Our DFT code, r²SCAN+rVV10 single point (4 atoms, 432 k-points, spin-polarised, light settings): 8 s on 4 vCPUs (Intel Xeon)"}, {"method": "SCAN", "program": "VASP 6.6.1", "values": {"formation energy": -0.128}, "volume_above_measured_percent": -0.5}], "hybrid functionals": [{"method": "B3LYP", "program": "our DFT code", "values": {"formation energy": -0.174}, "volume_above_measured_percent": 3.2, "vCPU_hours": 0.39, "longest_run": "Our DFT code, B3LYP relaxation (2 atoms, 686 k-points, 4 steps): 70 s on 16 vCPUs (AMD EPYC)"}, {"method": "HSE06", "program": "our DFT code", "values": {"formation energy": -0.167}, "volume_above_measured_percent": 0.7, "vCPU_hours": 0.36, "longest_run": "Our DFT code, HSE06 relaxation (2 atoms, 686 k-points, 2 steps): 63 s on 16 vCPUs (Intel Xeon)"}, {"method": "HSE06", "program": "VASP 6.6.1", "values": {"formation energy": -0.171}, "volume_above_measured_percent": 0.8}, {"method": "HSE06+D3", "program": "our DFT code", "values": {"formation energy": -0.148}, "volume_above_measured_percent": -6.8, "vCPU_hours": 0.39, "longest_run": "Our DFT code, HSE06+D3 relaxation (2 atoms, 686 k-points, 4 steps): 73 s on 16 vCPUs (AMD EPYC)"}, {"method": "HSEsol", "program": "our DFT code", "values": {"formation energy": -0.154}, "volume_above_measured_percent": -2.3, "vCPU_hours": 0.42, "longest_run": "Our DFT code, HSEsol relaxation (2 atoms, 686 k-points, 4 steps): 78 s on 16 vCPUs (AMD EPYC)"}, {"method": "PBE0", "program": "our DFT code", "values": {"formation energy": -0.181}, "volume_above_measured_percent": 0.7, "vCPU_hours": 0.27, "longest_run": "Our DFT code, PBE0 relaxation (2 atoms, 686 k-points, 2 steps): 43 s on 16 vCPUs (AMD EPYC)"}, {"method": "r²SCAN0", "program": "our DFT code", "values": {"formation energy": -0.185}, "volume_above_measured_percent": 1.5, "vCPU_hours": 0.38, "longest_run": "Our DFT code, r²SCAN0 relaxation (2 atoms, 686 k-points, 3 steps): 69 s on 16 vCPUs (AMD EPYC)"}, {"method": "r²SCANh", "program": "our DFT code", "values": {"formation energy": -0.152}, "volume_above_measured_percent": 1.0, "vCPU_hours": 0.37, "longest_run": "Our DFT code, r²SCANh relaxation (2 atoms, 686 k-points, 3 steps): 66 s on 16 vCPUs (AMD EPYC)"}], "the RPA": [{"method": "RPA", "program": "VASP 6.6.1", "structure_from": "r²SCAN", "uncertainty_of_the_calculation": {"formation energy": 0.03}, "notes": ["The RPA's orbitals, r²SCAN's and not PBEsol's, were chosen here partly because they matched measured energies and volumes slightly better, in tests that may have included this crystal."], "values": {"formation energy": -0.15}}]}, "without_a_value": [{"methods": ["r²SCAN-L in VASP"], "why": "Our set-up doesn't run it."}, {"methods": ["OFR2 in VASP"], "why": "Our set-up doesn't run it."}, {"methods": ["AFQMC on cohesion, on r²SCAN in our DFT code"], "why": "Our set-up doesn't run it: AFQMC isn't set up for La, for want of an atomic dataset with which its Hartree–Fock and RPA parts are known to be sound."}, {"methods": ["diffusion Monte Carlo on cohesion, on r²SCAN in our DFT code"], "why": "Our set-up doesn't run it: As it's set up here, diffusion Monte Carlo takes only an insulator without moments, and this crystal isn't one."}]}